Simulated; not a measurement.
{"formula": "BaSrSi", "space_group": "Pnma", "property": "elastic stiffness", "method": {"name": "r²SCAN, from the stresses under strains of about 1% with the atoms relaxed, at 0 K", "program": "dft", "known_error": "In our tests of r²SCAN on semiconductors and insulators without moments, the bulk modulus was typically 6% from the measured one (167 crystals), and the shear modulus 4%, mostly too high (57)."}, "notes": ["The constants are the independent ones, in Voigt's notation, with x along a and y in the plane of a and b.", "The first three moduli are a polycrystal's, as Hill's means of Reuss's and Voigt's bounds, and they give the sound speeds and the Debye temperature. The hydrostatic bulk modulus is a single crystal's, in the limit of zero pressure. The minimum conductivity is Cahill's estimate of what vibrations alone would carry in the same solid fully disordered, at high temperature, and isn't the crystal's.", "An elastically stable crystal can still have unstable vibrations."], "values": {"bulk_modulus_GPa": 23.8, "shear_modulus_GPa": 12.4, "young_modulus_GPa": 31.6, "poisson_ratio": 0.28, "elastically_stable": true, "elastic_constants_GPa": {"C11": 35.2, "C12": 15.9, "C13": 14.5, "C22": 44.5, "C23": 14.5, "C33": 45.7, "C44": 7.0, "C55": 13.3, "C66": 17.8}, "density_g_per_cm3": 3.85, "hydrostatic_bulk_modulus_GPa": 23.6, "bulk_modulus_bounds_GPa": [23.6, 23.9], "shear_modulus_bounds_GPa": [11.7, 13.0], "universal_anisotropy_index": 0.55, "bulk_over_shear_modulus": 1.92, "young_moduli_along_x_y_z_GPa": [27.4, 35.7, 38.0], "linear_compressibilities_along_x_y_z_per_TPa": [17.9, 12.1, 12.4], "longitudinal_sound_speed_km_per_s": 3.23, "transverse_sound_speed_km_per_s": 1.79, "mean_sound_speed_km_per_s": 1.99, "debye_temperature_K": 179, "minimum_lattice_thermal_conductivity_W_per_m_K": 0.35}, "structure": {"cell": {"a": 8.121, "b": 5.326, "c": 10.083}, "sites": [["Ba", "4c", 0.1496, 0.25, 0.0822], ["Sr", "4c", 0.0128, 0.25, 0.6653], ["Si", "4c", 0.2355, 0.25, 0.4001]], "relaxed_in": "r²SCAN", "starting_structure": "a calculated one from the Alexandria database"}, "ground_state": {"method": "r²SCAN", "program": "dft", "energy_above_hull_meV_per_atom": 62, "magnetic_order": "none"}, "notes_on_the_results": {"notes": ["The remaining notes are on the crystal's structure and ground state.", "The crystal lies 62 meV per atom above another structure of this formula, one built by analogy with a form of BaCaSi, in space group Pnma too but with its atoms arranged differently.", "At its size, the gap in r²SCAN is typically 20 to 40% too narrow, by our tests, and can be under half the real one."]}, "run_times": {"this_property": ["r²SCAN relaxation in a fixed cell for the elastic constants, 7 runs (12 atoms, 120 k-points): from 11 s (1 step) to 26 s (4 steps) on 16 vCPUs (AMD EPYC), summing to 2.1 min.", "r²SCAN single point for the elastic constants (12 atoms, 120 k-points): 19 s on 4 vCPUs (AMD EPYC).", "Together these used 36 vCPU-minutes."]}}